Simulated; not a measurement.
{"formula": "Te", "space_group": "P3_121", "property": "a dopant's or impurity's charge states, levels and formation energy", "of": {"defect": "interstitial Na"}, "series": ["Guests between the atoms in Te (P3_121)", "Na between the atoms in different crystals"], "results": {"r²SCAN+rVV10": {"method": {"name": "r²SCAN+rVV10 supercell at one k-point, searched from several starting structures in PBEsol, corrected for its size, and set against HSE06's band edges, with the energies of the states that are stable or nearly so from a larger supercell of 117 atoms at four k-points", "program": "VASP 6.6.1 for the supercells and the alignment of the band edges, and our DFT code for the host's permittivities, gap in HSE06 and competing phases, with our own scripts for the search, the relaxations and the size correction", "known_error": "As it's run here, against 10 measured levels of interstitials (all in Si or Ge), this method was 0.08 eV off on average, or 7% of the gap (18% at worst), where guessing mid-gap is 27% off. Any that it didn't find in the gap (2) count as at its edge. That passed our mark. For impurities of all sorts it missed our pass mark in Ge, since it lacked over a fifth of the levels and it often mistook the change from one guest to another: 29 levels were 24% of the gap off on average, and mostly too high. The tests of the method as it's run here weren't blind: the calculation, and our rules for which values count, were refined after results on those cases had been seen, though nothing was fitted to them. Formation energies were checked only for 8 interstitial 3d metals in Si, and were 0.43 eV (16%) from measured ones on average, and mostly too low.", "formation_energies": "They are VASP's, all raised by 0.02 eV, which is our DFT code's difference from it on single points at a charge of +1, each with its own elements. That is because VASP's PAW files here are lighter."}, "values": {"host_band_gap_in_HSE06_eV": 0.61, "stable_charges": [1, 0], "transition_levels": [{"charges": "+1/0", "rests_on": "a hydrogen-like model with r²SCAN's band mass", "above_valence_band_eV": 0.61, "below_conduction_band_eV": 0.0, "kind": "shallow donor"}], "formation_energy_with_fermi_level_at_valence_band_top_eV": {"+1": 0.82, "0": 1.44}, "formation_energy_with_fermi_level_in_mid_gap_eV": 1.13, "growth_for_these_energies": {"favours_the_defect": "most", "chemical_potentials_from_elements_at_0_K_eV": {"Na": -1.86}, "in_equilibrium_with": ["solid NaTe₃ from the Materials Project"]}}, "bader_charges": {"method": "Bader's partition of r²SCAN+rVV10's density in our DFT code, on VASP's structures and spins, in units of e. They are usually much smaller than formal charges.", "by_the_cell's_charge": {"+1": {"guest": 0.82, "nearest_neighbours": [{"element": "Te", "count": 8, "mean_charge": -0.11, "in_the_perfect_crystal": 0.0}]}}}, "second_code": {"method": "Our DFT code repeated the stable states in r²SCAN+rVV10 as single points on VASP's structures and spins, with its own PAW files and its own energies of the elements. It then searched each for a lower electronic state, with the spin free and the atoms held. The structures, the band edges, any change in a larger supercell and any hydrogen-like estimate are taken from the first calculation, so those aren't checked.", "formation_energy_from_the_elements_in_mid_gap": {"VASP_eV": -0.74, "dft_eV": -0.73, "difference_as_percent": 2.3}, "search_by_charge": {"+1": "It found no state more than 0.05 eV lower."}}}, "HSE06": {"method": {"name": "HSE06 supercell at one k-point, with the atoms relaxed from where r²SCAN+rVV10 left them after a search in PBEsol, and corrected for its size, with r²SCAN+rVV10's changes of energy in a larger supercell of 117 atoms at four k-points", "program": "Our DFT code, after the semilocal runs in VASP 6.6.1, with our own scripts for the search, the relaxations and the size correction", "known_error": "As it's run here, against 9 measured levels of interstitials (all in Si or Ge), this method was 0.13 eV off on average, or 12% of the gap (28% at worst), where guessing mid-gap is 26% off. Any that it didn't find in the gap (2) count as at its edge. That missed our pass mark, since it lacked over a fifth of the levels. It gave no value for 1 more. For impurities of all sorts it missed our pass mark in Ge, since it lacked over a fifth of the levels and it often mistook the change from one guest to another: 30 levels were 24% of the gap off on average, and mostly too high. The tests of the method as it's run here weren't blind: the calculation, and our rules for which values count, were refined after results on those cases had been seen, though nothing was fitted to them."}, "values": {"host_band_gap_eV": 0.61, "stable_charges": [1, 0], "transition_levels": [{"charges": "+1/0", "rests_on": "a hydrogen-like model with r²SCAN's band mass", "above_valence_band_eV": 0.61, "below_conduction_band_eV": 0.0, "kind": "shallow donor"}]}}, "DD-RSH-CAM": {"method": {"name": "DD-RSH-CAM supercell at one k-point, with the atoms relaxed from where r²SCAN+rVV10 left them after a search in PBEsol, and also from where the other hybrid did, and corrected for its size, with r²SCAN+rVV10's changes of energy in a larger supercell of 117 atoms at four k-points", "program": "Our DFT code, after the semilocal runs in VASP 6.6.1, with our own scripts for the search, the relaxations and the size correction", "known_error": "As it's run here, against 9 measured levels of interstitials (all in Si or Ge), this method was 0.23 eV off on average, or 20% of the gap (54% at worst), and mostly too high, where guessing mid-gap is 26% off. Any that it didn't find in the gap (2) count as at its edge. That missed our pass mark, since it lacked over a fifth of the levels. It gave no value for 1 more. For impurities of all sorts it missed our pass mark in Ge, since it lacked over a fifth of the levels and it often mistook the change from one guest to another: 30 levels were 23% of the gap off on average, and mostly too high. The tests of the method as it's run here weren't blind: the calculation, and our rules for which values count, were refined after results on those cases had been seen, though nothing was fitted to them."}, "values": {"host_band_gap_eV": 0.41, "stable_charges": [1, 0], "transition_levels": [{"charges": "+1/0", "rests_on": "a hydrogen-like model with r²SCAN's band mass", "above_valence_band_eV": 0.41, "below_conduction_band_eV": 0.0, "kind": "shallow donor"}]}}}, "agreement": "The functionals r²SCAN+rVV10, HSE06 and DD-RSH-CAM agree that this defect can turn positive (a donor level), and that it is stable at a charge of +1 and 0. A level counts here however deep it is, and needn't dope the crystal. The one level that can be compared is (+1/0): r²SCAN+rVV10, HSE06 and DD-RSH-CAM make it shallow by the same hydrogen-like model, and differ by under 1% of the gap. These results aren't independent: the hybrids start from r²SCAN+rVV10's structures and spins, or from each other's, and try no other charge, and r²SCAN+rVV10 takes HSE06's band edges.", "formation_energy_from_the_elements_in_mid_gap": {"about": "The guest comes from its element at 0 K, and any atom that it replaces returns to its own, so no compound limits their chemical potentials. The Fermi level is in the middle of HSE06's gap, and each method has its own lowest charge there. The elements have r²SCAN's structures and magnetic orders in each method, but for weak moments and moves worth under 0.05 eV, and any change that r²SCAN found in a larger supercell is added in each. Unless it's noted otherwise, the r²SCAN and rev-vdW-DF2 values are VASP's, shifted by our DFT code's difference from it on single points in r²SCAN. The HSE06 value comes from the same code and supercells as its levels, with no dispersion forces. The rev-vdW-DF2 value comes from single points in VASP on r²SCAN's structures and spins, at each charge within 0.5 eV of the lowest in r²SCAN. HSE06's and rev-vdW-DF2's formation energies haven't been checked against measurements.", "r²SCAN+rVV10": {"program": "VASP, shifted towards our DFT code", "charge": 1, "energy_eV": -0.73}, "HSE06": {"program": "our DFT code", "charge": 1, "energy_eV": -0.49, "by_charge_with_fermi_level_at_valence_band_top_eV": {"+1": -0.8}}, "rev-vdW-DF2": {"program": "VASP, shifted towards our DFT code", "charge": 1, "energy_eV": -0.52}, "agreement": {"on_the_sign": "they agree", "spread_eV": 0.24, "spread_as_percent_of_the_mean_size": 41}}, "explaining_quantities": {"about": "These are for the first supercell, and the charges that came out stable, except those whose energy is only an estimate. Each functional relaxes from the last one's structure, and stops once it's predicted to gain under 8 meV more (16 in r²SCAN, after its first step), so distances may be a few hundredths of an Å off its own minimum, or still the last one's. One k-point can split bonds that should be equal, by as much as 6% for a soft centre in a narrow gap, and so a splitting of that size doesn't show a real distortion. A guest's move off its site may be false too. Orbitals are Kohn–Sham ones at the supercell's one k-point, which misses the band edges, and count from that functional's own valence-band top with no correction for the cell's charge, so they aren't transition levels. The nearest atoms needn't all be bonded.", "host_band_edges_on_r²SCAN+rVV10's_structure_with_the_mean_potentials_aligned": {"r²SCAN+rVV10": {"valence_band_top_eV": 0.0, "conduction_band_bottom_eV": 0.29}, "HSE06": {"valence_band_top_eV": -0.22, "conduction_band_bottom_eV": 0.39}}, "host_static_permittivity_in_r²SCAN_principal_values": [36.9, 36.9, 52.2], "r²SCAN+rVV10": {"moments_and_shares": "within VASP's atomic spheres", "by_charge": {"+1": {"nearest_atoms_Å": {"Te": [2.94, 2.95, 2.99, 3.03, 3.07, 3.09, 3.17, 3.23]}, "largest_move_of_a_host_atom_Å": 0.38, "the_cell's_moment_μB": 0, "highest_filled_orbital": {"eV": -0.34, "percent_on_the_guest": 0}, "lowest_empty_orbital": {"eV": 0.6, "percent_on_the_guest": 0}}}}, "HSE06": {"moments_and_shares": "Hirshfeld's and Voronoi's, in our DFT code", "by_charge": {"+1": {"nearest_atoms_Å": {"Te": [2.94, 2.95, 2.99, 3.02, 3.09, 3.12, 3.18, 3.25]}, "largest_move_of_a_host_atom_Å": 0.4, "the_cell's_moment_μB": 0, "highest_filled_orbital": {"eV": -0.36, "percent_on_the_guest": 0}, "lowest_empty_orbital": {"eV": 1.08, "percent_on_the_guest": 1}}}}, "DD-RSH-CAM": {"moments_and_shares": "Hirshfeld's and Voronoi's, in our DFT code", "by_charge": {"+1": {"nearest_atoms_Å": {"Te": [2.95, 2.95, 3.0, 3.03, 3.09, 3.12, 3.18, 3.24]}, "largest_move_of_a_host_atom_Å": 0.39, "the_cell's_moment_μB": 0, "highest_filled_orbital": {"eV": -0.35, "percent_on_the_guest": 0}, "lowest_empty_orbital": {"eV": 0.79, "percent_on_the_guest": 1}}}}}, "structure": {"host": {"relaxed_in": "r²SCAN+rVV10", "relaxed_by": "our DFT code", "cell": {"a": 4.472, "c": 5.946}, "sites": [["Te", "3a", 0.2642, 0, "1/3"]], "starting_structure": "a measured one from the Crystallography Open Database"}, "defect_in_r²SCAN+rVV10": {"supercell_vectors_Å": [[-13.417, 0.0, 0.0], [-6.708, -11.619, 0.0], [-6.708, 3.873, 11.891]], "the_16_nearest_atoms_from_the_guest_by_charge_Å": {"+1": [["Te", -0.46, 2.7, 1.08], ["Te", -2.27, 1.6, -0.98], ["Te", 2.16, -1.74, 1.12], ["Te", 0.24, -2.87, -0.93], ["Te", 0.26, -0.72, -2.97], ["Te", 2.61, 1.38, -0.92], ["Te", 0.38, -0.68, 3.08], ["Te", -2.62, -1.56, 1.06], ["Te", 4.28, 2.43, 1.13], ["Te", -2.11, 3.6, -3.01], ["Te", -4.36, -2.58, -0.95], ["Te", 2.47, 3.46, -2.92], ["Te", 2.44, 3.43, 3.02], ["Te", -2.18, 3.55, 3.1], ["Te", -4.3, -0.44, -2.94], ["Te", -4.32, -0.45, 3.01]]}}}, "notes": {"on all the methods": ["Charges from +1 to −1 were calculated, in a supercell of 54 atoms whose images lie 13.4 Å apart. There, at one mean-value k-point, away from Γ, VASP relaxed 21 defect structures with PBEsol, and then, with r²SCAN+rVV10, the best at each charge that the defect held. A relaxation stops, often at its first step in the second functional, once it is predicted to gain under 4 meV more in the first or 8 meV in the second (16 after its first step), and that gain is counted. One that runs out of steps may have up to 50 meV left. The size correction (after Kumagai and Oba) uses a static permittivity of 37 to 52 by axis. Across a direct gap of only 0.37 eV that permittivity may be too large, and so the correction too small. It may also be unconverged. Of the structures in PBEsol, 16 began from random places, at charges of +1 and −1, and six of these came to no usable end. Where PBEsol left other forms near the best there, the lowest few were relaxed in r²SCAN+rVV10 too. That stage, with its finds carried to nearby charges, lowered the first supercell's own state by 0.08 eV at −1.", "Only its likeliest places and some random ones were calculated, so a lower one may have been missed.", "A guest that takes a host atom's site, and leaves that atom between the others, can count as this defect too, but the search often misses such forms. The values aren't compared with those of the two as separate defects, which may cost less.", "Only the nearest neighbours are listed, so longer bonds may be left out.", "Every value leaves out spin–orbit coupling, which in r²SCAN+rVV10 narrows the host's gap by 0.18 eV (56%).", "The host was relaxed with its symmetry kept. On a coarser k-mesh that both codes took, VASP's gap with the supercell's PAW files differs from our DFT code's in HSE06 by −0.056 eV (−9.1%), and in DD-RSH-CAM by −0.037 eV (−9.0%). The conduction-band bottom is set by our DFT code's gap, so depths below it from VASP's cells would change by as much against VASP's own.", "DD-RSH-CAM's share of exact exchange comes from the electronic permittivity in r²SCAN, and wasn't made self-consistent. Fitted to the screening in the random-phase approximation on r²SCAN's bands, its inverse range is 1.17 Å⁻¹.", "Spin–orbit coupling closes the host's gap in r²SCAN, or nearly does, and may invert its bands, so that gap's change may understate how far the edges move.", "The search can still miss a lower structure. In 91 settled defects of a random sample, twelve further random starting structures at each charge that they held lowered the least energy at some Fermi level by over 0.1 eV in 11, in r²SCAN's first supercell. The median of those falls was 0.4 eV (17% of the gap), and the largest 1.9 eV. Counting unstable charges too, 27 of 424 states fell by over 0.1 eV. This record's values include no such further random structures.", "At a charge of −1, the stage with random starts replaced the search's earlier state, for a gain of under 0.5 eV. That earlier state didn't go on to any larger supercell or hybrid, where it could be the lower. ", "To scale any error here, 0.1 eV is 16% of this crystal's gap in HSE06. The tests and other runs of ours that the methods' notes cite mostly used earlier builds of the programs."], "on r²SCAN+rVV10": ["Aligned by the mean electrostatic potential, HSE06's valence-band top lies 0.22 eV below r²SCAN+rVV10's, and its conduction-band bottom 0.10 eV above r²SCAN+rVV10's, whose gap is 0.29 eV with the supercell's settings. Unless it is said below, a deep level stays put while those edges move, so its depth changes by that edge's shift.", "With r²SCAN+rVV10, VASP also relaxed the states that are stable or nearly so in a larger supercell, of 117 atoms whose images lie 17.2 Å apart, and corrected them likewise. That changed their energies by 0.00 eV at +1 and +0.21 eV at −1. In that cell they and the perfect crystal were last relaxed with four k-points in place of one, which by itself changed their energies by up to 0.01 eV, except that a state with a trapped or a widely spread carrier kept one, and takes that change from a state without it. The results include those changes, while the structures are the first cell's. Any other charge takes the change of the nearest one that was repeated. Counting from the valence-band top, the first cell alone gave (+1/0) shallow, under 0.01 eV from the conduction-band bottom by a hydrogen-like model.", "The level (+1/0) is shallow: no deeper state of its electron was found by a search that began in PBEsol, and a hydrogen-like model with a calculated band mass of 0.11 free-electron masses binds it by under 0.01 eV.", "At a charge of +1, it has 8 Te at 2.94 to 3.23 Å.", "From its element at 0 K, whatever else that would form, it costs 1.86 eV less.", "With the Fermi level at the valence-band top, the formation energy is 2.53 eV at a charge of −1. By these runs that charge is never stable, and in a larger cell the defect may not keep it.", "The chemical potentials rest on energies at 0 K in r²SCAN+rVV10, by our DFT code, of the elements, the host and any competing phases, each relaxed within its symmetry and searched for lower magnetic states in small cells. Those phases were picked from lists of known and predicted crystals by earlier calculations and learned potentials' estimates, so one may have been missed. Unmeasured cells that seem to be only the host with a little of the guest weren't counted."], "on HSE06": ["Our DFT code then relaxed the perfect cell and three of the defect's structures in HSE06, on the same lattice but without dispersion forces. The perfect cell's atoms moved by up to 0.03 Å, which gained 0.22 eV, and the defect's structures were given the same moves beforehand. The valence-band top and the gap of 0.61 eV are HSE06's by our DFT code for the crystal's own cell, whose atoms were relaxed likewise, but on a k-mesh and with its symmetry kept. That hardly changed the gap.", "At each structure's end our DFT code searched for a lower electronic state, with the net spin free. The atoms were held in that search, so it can miss a state that is lower only once they have moved. For the states that count it found none more than 0.03 eV lower.", "With r²SCAN+rVV10, VASP also relaxed the states that are stable or nearly so in a larger supercell, of 117 atoms whose images lie 17.2 Å apart, and corrected them likewise. That changed their energies by 0.00 eV at +1 and +0.21 eV at −1. In that cell they and the perfect crystal were last relaxed with four k-points in place of one, which by itself changed their energies by up to 0.01 eV, except that a state with a trapped or a widely spread carrier kept one, and takes that change from a state without it. HSE06 wasn't run in that cell, and its energies at those charges are given the same changes. Any other charge takes the change of the nearest one that was repeated.", "As the Fermi level rises through the gap, the defect's charge goes from +1 to 0. (+1/0) is shallow: no deeper state of its electron was found, and a hydrogen-like model with a calculated band mass of 0.11 free-electron masses binds it by under 0.01 eV. No negative state was found to be stable in the gap (though the crossing (+1/−1) lies only 0.25 eV inside the conduction band).", "Counting from the valence-band top, the study from r²SCAN+rVV10's energies, in the same gap, has (+1/0) shallow, under 0.01 eV from the conduction-band bottom by a hydrogen-like model.", "At a charge of +1, it has 8 Te at 2.94 to 3.25 Å.", "At a charge of −1 it can rearrange, but the best such structure that was found misses being stable by 0.51 eV where it comes nearest: it has 8 Te at 2.87 to 3.33 Å, and one Te atom has moved 0.8 Å away from it.", "The defect's own relaxation in HSE06 gained 0.02 eV at +1, 0.13 eV at 0 and 0.27 eV at −1.", "A shallow level's depth isn't the hybrid's own, since the model takes the mass and permittivity that the study in r²SCAN used."], "on DD-RSH-CAM": ["Our DFT code then relaxed the perfect cell and four of the defect's structures in DD-RSH-CAM, on the same lattice but without dispersion forces. The perfect cell's atoms moved by up to 0.01 Å, which gained 0.02 eV, and the defect's structures were given the same moves beforehand. The valence-band top and the gap of 0.41 eV are DD-RSH-CAM's by our DFT code for the crystal's own cell, whose atoms were relaxed likewise, but on a k-mesh and with its symmetry kept. That hardly changed the gap. DD-RSH-CAM's share of exact exchange falls from 100% at short range to 3% at long range, which is the inverse of the crystal's electronic permittivity, and is half way between at 0.4 Å.", "At each structure's end our DFT code searched for a lower electronic state, with the net spin free. The atoms were held in that search, so it can miss a state that is lower only once they have moved. For the states that count it found none more than 0.03 eV lower.", "At a charge of 0 the defect was also relaxed from the structure and spin that it has in HSE06, which gave no clearly lower state that it holds tightly.", "With r²SCAN+rVV10, VASP also relaxed the states that are stable or nearly so in a larger supercell, of 117 atoms whose images lie 17.2 Å apart, and corrected them likewise. That changed their energies by 0.00 eV at +1 and +0.21 eV at −1. In that cell they and the perfect crystal were last relaxed with four k-points in place of one, which by itself changed their energies by up to 0.01 eV, except that a state with a trapped or a widely spread carrier kept one, and takes that change from a state without it. DD-RSH-CAM wasn't run in that cell, and its energies at those charges are given the same changes. Any other charge takes the change of the nearest one that was repeated.", "As the Fermi level rises through the gap, the defect's charge goes from +1 to 0. (+1/0) is shallow: no deeper state of its electron was found, and a hydrogen-like model with a calculated band mass of 0.11 free-electron masses binds it by under 0.01 eV. No negative state was found to be stable in the gap (though the crossing (+1/−1) lies only 0.26 eV inside the conduction band).", "Counting from the valence-band top, the study from r²SCAN+rVV10's energies, in HSE06's gap of 0.6 eV, has (+1/0) shallow, under 0.01 eV from the conduction-band bottom by a hydrogen-like model.", "At a charge of +1, it has 8 Te at 2.95 to 3.24 Å.", "In DD-RSH-CAM some of the charge is in a band at a charge of 0, so that state is left out.", "The defect's own relaxation in DD-RSH-CAM gained 0.01 eV at +1 and 0.02 eV at −1.", "These further numbers aren't settled. A state at a charge of 0 isn't counted, since some of the charge is in a band. If it is counted, then by DD-RSH-CAM's own states, at +1, 0 and −1, (+1/0) lies 0.36 eV inside the conduction band. The energy of so spread an electron depends on the cell. At its one k-point, the perfect crystal's lowest empty level lies 0.44 eV above the conduction-band bottom, and the electron gains up to 0.05 eV by exchange with itself.", "A shallow level's depth isn't the hybrid's own, since the model takes the mass and permittivity that the study in r²SCAN used."]}, "run_times": ["HSE06 single point, with a search for lower states, in our DFT code (54 atoms): 299 s on 8 vCPUs (AMD EPYC).", "HSE06 relaxation, with a search for lower states, in our DFT code, 5 runs (54 to 55 atoms): 204 to 3,572 s each on 8 vCPUs (AMD EPYC, Intel Xeon).", "HSE06 band edges of the host in our DFT code (3 atoms): 9 s on 16 vCPUs (AMD EPYC).", "HSE06 relaxation of the host's own cell in our DFT code (3 atoms): 12 s on 8 vCPUs (AMD EPYC).", "HSE06 band edges of the host in our DFT code (3 atoms): 63 s on 8 vCPUs (Intel Xeon).", "DD-RSH-CAM single point, with a search for lower states, in our DFT code (54 atoms): 284 s on 8 vCPUs (AMD EPYC).", "DD-RSH-CAM relaxation, with a search for lower states, in our DFT code, 5 runs (54 to 55 atoms): 227 to 1,036 s each on 8 vCPUs (AMD EPYC, Intel Xeon).", "DD-RSH-CAM band edges of the host in our DFT code (3 atoms): 8 s on 16 vCPUs (AMD EPYC).", "DD-RSH-CAM relaxation of the host's own cell in our DFT code (3 atoms): 31 s on 8 vCPUs (Intel Xeon).", "DD-RSH-CAM band edges of the host in our DFT code (3 atoms): 37 s on 8 vCPUs (AMD EPYC).", "HSE06 single point of a reference in our DFT code (1 atoms): 14 s on 8 vCPUs (AMD EPYC).", "r²SCAN+rVV10 single point, with a search for lower states, in our DFT code, 2 runs (54 to 55 atoms): 62 to 63 s each on 8 vCPUs (Intel Xeon).", "r²SCAN+rVV10 single point of a reference in our DFT code (1 atoms): 7 s on 8 vCPUs (Intel Xeon)."]}